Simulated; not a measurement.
{"formula": "PtSe2", "space_group": "Pnma", "property": "relaxed structure and formation energy", "method": {"name": "r²SCAN", "program": "dft", "known_error": "On compounds other than oxides and halides in our tests, it missed measured formation enthalpies by 0.06 eV per atom and volumes by 1.6% on average. Its competing phases and elements may have used any of our builds. Put on one zero, their energies agreed within 0.13 meV per atom in nine of ten, but about one magnetic run in fifty ended in another state."}, "notes": ["A learned potential took the relaxation's first steps, and DFT finished it. No distortion of lower symmetry was looked for, except any that an order of spins or orbitals brings, so the crystal may be unstable against one.", "The values with spin–orbit coupling rest on a further run, with no atom moved. All the others leave it out. The states at the Fermi level that it has with the coupling are averaged over about 0.1 eV.", "The hull is built from a list of measured and predicted phases of these elements, in the same method. Most of those were relaxed by a learned potential and then loosely by DFT, which in a few left the potential's cell as it was.", "In our tests the cohesive energies of 22 transition metals missed by 0.4 eV per atom on average, and a compound carries its elements' errors in proportion.", "A label such as Se1 counts that element's sites, in the structure's order.", "The formation energy is relative to fcc Pt and trigonal Se."], "caution": "Some of these results are doubtful; see the notes after them.", "structure": {"cell": {"a": 11.393, "b": 3.733, "c": 6.101}, "sites": [["Pt", "4c", 0.1368, 0.25, 0.0775], ["Se", "4c", 0.2313, 0.25, 0.4553], ["Se", "4c", 0.4892, 0.25, 0.7285]], "relaxed_in": "r²SCAN", "before_relaxation": {"source": "a calculated one from the Alexandria database", "space_group": "Pnma", "cell": {"a": 11.374, "b": 3.792, "c": 6.124}, "sites": [["Pt", "4c", 0.1374, 0.25, 0.0834], ["Se", "4c", 0.2294, 0.25, 0.4643], ["Se", "4c", 0.4907, 0.25, 0.7289]]}}, "values": {"formation_energy_eV_per_atom": -0.37, "energy_above_hull_meV_per_atom": 88, "cohesive_energy_eV_per_atom": 3.95, "band_gap_eV": 0.07, "gap_is_direct": false, "least_direct_gap_eV": 0.53, "density_g_per_cm3": 9.04, "volume_Å3_per_atom": 21.62, "magnetic_order": "none", "formation_energy_with_spin_orbit_eV_per_atom": -0.362, "band_gap_with_spin_orbit_eV": 0.0, "states_at_fermi_level_with_spin_orbit_per_eV_per_atom": 0.04, "dimensions_of_bonding": 3, "is_polar": false, "nearest_neighbours_Å": {"Pt–Se": 2.51}, "neighbours": {"Pt": "6 Se (3 at 2.51, 2 at 2.53 and 1 at 2.54 Å) [PtSe₆ octahedron, angles 84 to 100°]", "Se1": "3 Pt (2 at 2.51 and 1 at 2.54 Å)", "Se2": "3 Pt (1 at 2.51 and 2 at 2.53 Å)"}, "shortest_distances_of_other_pairs_Å": {"Pt–Pt": 3.73}, "lowest_mixture_of_other_formulas": [{"formula": "Pt2Se3", "space_group": "R-3m", "share_of_atoms": 0.833, "formation_energy_eV_per_atom": -0.413, "structure_is_by_analogy": true}, {"formula": "Se", "share_of_atoms": 0.167}], "energy_above_that_mixture_meV_per_atom": -25}, "measured": ["Measured on PtSe2 (1T, P-3m1): band gap 0.62 eV (film, bilayer, scanning tunneling spectroscopy).", "Measured on PtSe2 (P-3m1): density 9.53 g/cm³.", "Measured on PtSe2 (P-3m1): volume 20.18 Å³/atom (diffraction)."], "notes_on_the_results": {"notes": ["With a gap as narrow as this crystal's, r²SCAN can put the wrong valley lowest, as it does in Ge.", "Through its 6 Se, Pt shares edges with 4 Pt, and corners with 4 Pt (Pt–Se–Pt 122°).", "The crystal lies 88 meV per atom above another structure of this formula, a measured one (COD 1539198) in space group P-3m1. That structure has a formation energy of −0.458 eV per atom and 23.2 Å³ per atom, and is listed with 3 atoms in its primitive cell. On its own mesh of k-points, that structure's gap is 0.6 eV in r²SCAN (a full calculation, which looks between those k-points, may find it up to 1 eV narrower, or closed).", "No lower state came from starting with parallel spins.", "The band gap is indirect, from Γ to a point near k = (0, 0.3, 0). The least direct gap lies at a point near k = (0, 0.22, 0.16). Here k is in the reciprocal axes of the conventional cell.", "With spin–orbit coupling it has no gap, as the valence and conduction bands overlap by at least 0.02 eV.", "In r²SCAN, a gap as narrow as this crystal's is often half the real one, or less."]}, "run_times": {"relaxation_and_ground_state": ["The learned potential PET-MAD, first guess at the structure, which DFT may not use (12 atoms): 12 s on 4 vCPUs (AMD EPYC).", "r²SCAN single point, 5 runs (12 atoms): from 13 s (112 k-points) to 23 s (150 k-points, spin-polarised, light settings) on 4 vCPUs (AMD EPYC), summing to 91 s.", "r²SCAN single point (12 atoms, 360 k-points): 12 s on 16 vCPUs (AMD EPYC).", "r²SCAN relaxation (12 atoms, 162 k-points, 8 steps): 19 s on 16 vCPUs (AMD EPYC).", "r²SCAN single point with band energies, 2 runs (12 atoms, 180 k-points): 10 s (bands at 39 k-points) and 14 s (bands at 181 k-points) on 16 vCPUs (AMD EPYC).", "r²SCAN single point with band energies (12 atoms, 180 k-points, bands at 16 k-points): 20 s on 4 vCPUs (AMD EPYC).", "r²SCAN+SOC single point with band energies, 2 runs (12 atoms, 112 k-points, bands at 16 k-points): 20 to 22 s each on 16 vCPUs (AMD EPYC).", "r²SCAN+SOC single point with density of states (12 atoms, 72 k-points, 576-point k-mesh for the density of states): 39 s on 16 vCPUs (AMD EPYC).", "Together these used 44 vCPU-minutes."]}}